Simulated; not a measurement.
{"formula": "(C6H10N2)(ClO4)2", "space_group": "P-1", "property": "relaxed structure and formation energy", "method": {"name": "r²SCAN+rVV10", "program": "dft", "known_error": "On molecular and organic crystals with hydrogen in our tests, none with a Hubbard U, it put 14 formation energies 0.1 eV per atom below their measured enthalpies, and made volumes 5% too small, on average. Its competing phases and elements may have used any of our builds. Put on one zero, their energies agreed within 0.13 meV per atom in nine of ten, but about one magnetic run in fifty ended in another state."}, "notes": ["The hull is built from a list of measured and predicted phases of these elements, in the same method. Most of those were relaxed by a learned potential and then loosely by DFT, which in a few left the potential's cell as it was.", "The formation energy leaves out zero-point energy, which matters with so much hydrogen, and in our tests those of compounds rich in N–H bonds lay 0.06 to 0.19 eV per atom below their measured enthalpies.", "The cohesive energy is relative to free atoms, and not to free molecules.", "An organic compound can lie far above the hull and still keep, since its bonds change only over high barriers.", "A label such as C1 counts that element's sites, in the structure's order.", "The formation energy is relative to graphite, H₂ molecules, O₂ molecules, N₂ molecules and Cl₂ molecules.", "Our list of phases has no other structure of this formula, so none was compared.", "In a crystal of molecules, the gap in r²SCAN+rVV10 was typically 35 to 45% narrower than by G₀W₀ in our tests."], "structure": {"cell": {"a": 5.017, "b": 7.108, "c": 8.581, "alpha": 104.02, "beta": 102.3, "gamma": 108.97}, "sites": [["C", "2i", 0.1113, 0.2081, 0.1091], ["C", "2i", 0.14, 0.8655, 0.0309], ["C", "2i", 0.2463, 0.0725, 0.1377], ["H", "2i", 0.1993, 0.3695, 0.1942], ["H", "2i", 0.2467, 0.7613, 0.0567], ["H", "2i", 0.3279, 0.7183, 0.7168], ["H", "2i", 0.4138, 0.9606, 0.6991], ["H", "2i", 0.4511, 0.2036, 0.3953], ["O", "2i", 0.1579, 0.8608, 0.4081], ["O", "2i", 0.1644, 0.4835, 0.7783], ["O", "2i", 0.2506, 0.3427, 0.5244], ["O", "2i", 0.3329, 0.2074, 0.7499], ["N", "2i", 0.5064, 0.153, 0.2881], ["Cl", "2i", 0.1466, 0.291, 0.6607]], "relaxed_in": "r²SCAN+rVV10", "before_relaxation": {"source": "a measured one from the Crystallography Open Database", "space_group": "P-1", "cell": {"a": 5.097, "b": 7.106, "c": 8.747, "alpha": 103.62, "beta": 103.27, "gamma": 108.09}, "sites": [["C", "2i", 0.0981, 0.2058, 0.109], ["C", "2i", 0.1428, 0.8652, 0.031], ["C", "2i", 0.2404, 0.069, 0.1384], ["H", "2i", 0.166, 0.3414, 0.183], ["H", "2i", 0.2383, 0.7778, 0.0534], ["H", "2i", 0.3705, 0.7441, 0.7124], ["H", "2i", 0.4382, 0.9508, 0.7081], ["H", "2i", 0.4444, 0.1804, 0.376], ["O", "2i", 0.1512, 0.8456, 0.4056], ["O", "2i", 0.1814, 0.4902, 0.774], ["O", "2i", 0.2454, 0.3389, 0.5237], ["O", "2i", 0.3219, 0.2035, 0.745], ["N", "2i", 0.4938, 0.1462, 0.2881], ["Cl", "2i", 0.1492, 0.295, 0.6591]]}}, "values": {"formation_energy_eV_per_atom": -0.219, "energy_above_hull_meV_per_atom": 717, "cohesive_energy_eV_per_atom": 3.96, "band_gap_eV": 4.85, "gap_is_direct": false, "least_direct_gap_eV": 4.88, "density_g_per_cm3": 1.93, "volume_Å3_per_atom": 9.51, "magnetic_order": "none", "dimensions_of_bonding": 0, "is_polar": false, "nearest_neighbours_Å": {"H–N": 1.03, "C–H": 1.08, "C–C": 1.38, "O–Cl": 1.44}, "neighbours": {"C1 and C2": "1 H at 1.08 Å and 2 C at 1.38 to 1.39 Å (C–C–C 119°)", "C3": "2 C at 1.38 Å and 1 N at 1.46 Å", "H1 and H2": "1 C at 1.08 Å", "H3, H4 and H5": "1 N at 1.03 Å, facing 1 O at 1.86 to 1.95 Å (N–H···O 154 to 162°)", "O1, O2, O3 and O4": "1 Cl at 1.44 to 1.46 Å", "N": "3 H at 1.03 Å and 1 C at 1.46 Å", "Cl": "4 O (2 at 1.44, 1 at 1.45 and 1 at 1.46 Å)"}, "lowest_mixture_of_other_formulas": [{"formula": "NH4Cl", "space_group": "P-43m", "share_of_atoms": 0.429, "formation_energy_eV_per_atom": -0.706, "structure_is_from": "the Materials Project"}, {"formula": "CO2", "space_group": "Pa-3", "share_of_atoms": 0.375, "formation_energy_eV_per_atom": -1.384, "structure_is_from": "the Materials Project"}, {"formula": "H2O", "space_group": "R-3", "share_of_atoms": 0.107, "formation_energy_eV_per_atom": -1.067, "structure_is_from": "the Materials Project"}, {"formula": "C", "share_of_atoms": 0.089}], "energy_above_that_mixture_meV_per_atom": 717}, "measured": ["Measured at an unlisted temperature: a = 5.097 Å, b = 7.106 Å, c = 8.747 Å, α = 103.62°, β = 103.27° and γ = 108.09° (Marsh, Acta Crystallographica B, 2009; COD 2104600). The relaxed volume is 3.7% smaller. In the measured cell, the relaxed fractional coordinates put every atom but H within 0.11 Å of its measured place, and every H within 0.26 Å. A measured place of H is often rough, above all where it was found with X-rays, which hardly see H and put it too near the atom that it is bonded to.", "Measured: volume 9.88 Å³/atom (273 K, diffraction)."], "notes_on_the_results": {"notes": ["DFT reaches this structure both by itself and after a learned potential has taken the relaxation's first steps. No distortion of lower symmetry was looked for, except any that an order of spins or orbitals brings, so the crystal may be unstable against one.", "The strongest bonds, judged by their lengths, form separate C₆H₁₀N₂ and ClO₄ groups, and the shortest contact between those is H–O at 1.86 Å. Between atoms other than H it is O–N at 2.81 Å.", "No moments survive from a start with parallel spins.", "The band gap is indirect, from the zone-boundary point k = (−0.5, 0.5, 0.5) to the zone-boundary point k = (0.5, 0, 0). The least direct gap lies at the zone-boundary point k = (0.5, 0, 0). Here k is in the reciprocal axes of the conventional cell."]}, "run_times": {"relaxation_and_ground_state": ["The learned potential PET-MAD, first guess at the structure, which DFT may not use (28 atoms): 29 s on 4 vCPUs (AMD EPYC).", "r²SCAN+rVV10 single point, 2 runs (28 atoms, spin-polarised): 7 s (45 k-points) and 8 s (36 k-points) on 16 vCPUs (AMD EPYC).", "r²SCAN+rVV10 relaxation, 4 runs (28 atoms): from 10 s (24 k-points, 6 steps) to 19 s (36 k-points, 12 steps) on 16 vCPUs (AMD EPYC), summing to 58 s.", "r²SCAN+rVV10 single point with band energies, 3 runs (28 atoms, 48 k-points): from 6 s (bands at 15 k-points) to 11 s (bands at 155 k-points) on 16 vCPUs, summing to 24 s.", "Together these used 28 vCPU-minutes."]}}